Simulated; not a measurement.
{"formula": "LaPt2In", "space_group": "R-3m", "property": "plasma frequency and Fermi velocity", "method": {"name": "r²SCAN", "program": "The DFT code and BoltzTraP2 26.3.1", "known_error": "In our tests on 28 metals, its plasma frequencies missed the measured ones by 13% in the median and were mostly too high, most of all in the magnets Fe and FeSn, at 1.7 and 2.6 times the measured."}, "notes": ["BoltzTraP2 interpolated the bands from 627 irreducible k-points. The sums over the Fermi surface are at 300 K, without spin–orbit coupling. The plasma frequency is Drude's, unscreened. All electrons are taken to have one mean free path λ, which isn't calculated. Correlations that make electrons heavier are left out."], "caution": "The crystal's structure or ground state is in some doubt; see the notes after the results.", "values": {"plasma_frequency_eV": 5.28, "rms_fermi_velocity_1e5_m_per_s": 6.82, "resistivity_times_mean_free_path_1e-16_ohm_m2": 13.2, "lowest_plasma_frequency_eV": 3.89, "highest_plasma_frequency_eV": 5.85, "resistivity_times_mean_free_path_along_best_axis_1e-16_ohm_m2": 11.2, "resistivity_times_mean_free_path_along_worst_axis_1e-16_ohm_m2": 20.8}, "structure": {"cell": {"a": 4.621, "c": 14.564}, "sites": [["La", "3a", 0, 0, 0], ["Pt", "6c", 0, 0, 0.2124], ["In", "3b", 0, 0, 0.5]], "relaxed_in": "r²SCAN", "starting_structure": "a calculated one from the Alexandria database"}, "ground_state": {"method": "r²SCAN", "program": "dft", "energy_above_hull_meV_per_atom": 25, "magnetic_order": "none"}, "notes_on_the_results": {"notes": ["The plasma frequency is 5.85 eV in the ab plane and 3.89 along c, with a root mean square of 5.28. On their own k-mesh, these sums have 0.51 states per eV and atom at the Fermi level.", "The resistivity times λ is 11.2 × 10⁻¹⁶ Ω m² in the ab plane and 20.8 along c, with a harmonic mean of 13.2.", "The remaining notes are on the crystal's structure and ground state.", "Another structure of this formula, one built by analogy with a form of LiLaPt₂, in space group Pnma, lies 24 meV per atom below the crystal."]}, "run_times": {"this_property": ["r²SCAN single point with band energies, 4 runs (4 atoms, 675 k-points): from 10 s (bands at 94 k-points) to 39 s (bands at 320 k-points) on 4 vCPUs (Intel Xeon), summing to 92 s.", "r²SCAN single point with band energies (4 atoms, 675 k-points, bands at 627 k-points): 13 s on 16 vCPUs (Intel Xeon).", "BoltzTraP2, band interpolation and Boltzmann transport, 3 runs (4 atoms): from 9 s (3 bands, 94 irreducible k-points) to 16 s (4 bands, 264 irreducible k-points) on 4 vCPUs (AMD EPYC), summing to 34 s.", "Together these used 12 vCPU-minutes."]}}